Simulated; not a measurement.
{"material": "amorphous TiZrO₄ on Ge", "family": "amorphous insulators on silicon, germanium and other cubic channels", "design": {"channel": "Ge", "host": "Ti", "guest": "Zr", "share": 0.5, "nitrogen": 0}, "what": "one periodic stack of amorphous TiZrO₄ and Ge(001), with two interfaces", "formula": "Ti21Zr21Ge88O100", "method": "A stack is periodic, with two abrupt interfaces on Ge(001), and has no native oxide, interlayer, hydrogen or fixed charge. The insulator has just enough extra anions to take the electrons of the faces' cut bonds. The insulator was melted and quenched between the faces by the learned potential PET-MAD, with every mass set to 25 u, under restraints that keep the channel whole, its back bonds free of anions, the anions apart and the film unpolarised. Then r²SCAN relaxed it for up to about eight steps at one k-point, with the channel's inner planes held, and lined up the two sides by the potentials at their atoms. The insulator's edges are medians over 6 cells of the glass alone, which PET-MAD quenched and r²SCAN relaxed. They are from PBE0 with 1/ε∞ of exact exchange, in one snapshot of PET-MAD's zero-point and 300 K vibrations. The channel's edges are HSE06's at r²SCAN's lattice, with the valence edge raised as spin–orbit coupling raises r²SCAN's. The code is our DFT code, but for the channel's lattice and spin–orbit shift and the glass's ε∞, which are VASP's.", "check_against_measurements": {"summary": "This method failed its check, against internal photoemission from one group on 12 channels and photoemission from seven groups on silicon. Between channels, a change in the insulator's conduction edge over the channel's valence edge was 0.68 eV off (root mean square), where 0.5 was allowed and predicting no change gives 0.70. A change of insulator was 0.69 eV off for electrons, against 0.64, and 0.87 for holes, against 0.92. Without silica, both were about twice as far off as predicting no change. Against internal photoemission, the conduction edges of insulators other than silica lay 0.5 eV too low on silicon, on average, and 0.5 eV too high on germanium. Barriers for holes were 0.7 eV too high on average, and Al₂O₃'s and HfO₂'s on silicon 0.9 to 2.3 eV too high. Nine of the alloy channels weren't compared, SiGe among them. The channel's gap, which the barrier for electrons subtracts, is unchecked, as are the density, the permittivity and the bonds.", "properties": {}}, "caveats": ["The potential feels no long-range field, and it sets where the ions near the interface end up, and so the interface's dipole. Melting eight pairs again in r²SCAN moved their mean barriers by up to 0.7 eV, and the standard errors leave that out.", "A stack has a gap if r²SCAN gives it over 0.3 eV at its one k-point. The others are averaged in, and the mean is unsound if they are the majority.", "By our own rule, a cell is partly crystallised if its cations' strongest Bragg peak is over half a perfect crystal's. Glassy ones have 0.15 to 0.4 of it, and some lie between.", "The hybrid's gaps of these glasses can miss those of real films by about 2 eV either way. Silica's is 9.9 eV against a measured 8.9 (Afanas'ev and Stesmans, 2000)."], "this_stack": {"electron_barrier_ev": 1.716, "hole_barrier_ev": 2.703, "r2scan_gap_at_one_k_point_ev": 0.97}, "mean_of_all_stacks": {"electron_barrier_ev": 1.572, "hole_barrier_ev": 2.846, "percent_with_a_gap": 100.0}, "partly_crystallised": false, "strongest_bragg_peak_of_the_cations": 0.204, "mean_atom_of_the_channel_faces": {"bonds_to_insulator_anions": 2.062, "bonds_to_insulator_cations": 0.062, "bonds_along_the_face": 0.0, "share_with_under_four_bonds": 0.0}, "largest_force_left_ev_angstrom": 0.1, "quench_ps": 13.8, "structure_from_learned_potential": {"lattice_angstrom": [[11.361, 0.0, 0.0], [0.0, 11.361, 0.0], [0.0, 0.0, 31.728]], "sites_fractional": [["Ge", 0.0191, 0.0246, 0.4477], ["Ge", 0.2316, 0.2361, 0.4442], ["Ge", 0.0321, 0.5301, 0.4481], ["Ge", 0.2471, 0.7346, 0.4541], ["Ge", 0.5123, 0.0349, 0.44], ["Ge", 0.7243, 0.2284, 0.4437], ["Ge", 0.5271, 0.5259, 0.4491], ["Ge", 0.7342, 0.751, 0.455], ["Ge", 0.1228, 0.3804, 0.4024], ["Ge", 0.3721, 0.137, 0.3971], ["Ge", 0.134, 0.8756, 0.4074], ["Ge", 0.3781, 0.628, 0.4054], ["Ge", 0.627, 0.3818, 0.4026], ["Ge", 0.8741, 0.1248, 0.4021], ["Ge", 0.6237, 0.8772, 0.4047], ["Ge", 0.8768, 0.637, 0.4084], ["Ge", 0.9988, 0.2529, 0.3584], ["Ge", 0.2505, 0.9988, 0.3584], ["Ge", 0.0024, 0.7556, 0.3611], ["Ge", 0.2545, 0.501, 0.3593], ["Ge", 0.5029, 0.2601, 0.3567], ["Ge", 0.7508, 0.9968, 0.3587], ["Ge", 0.5003, 0.752, 0.3594], ["Ge", 0.7576, 0.5066, 0.3603], ["Ge", 0.125, 0.125, 0.3133], ["Ge", 0.375, 0.375, 0.3133], ["Ge", 0.125, 0.625, 0.3133], ["Ge", 0.375, 0.875, 0.3133], ["Ge", 0.625, 0.125, 0.3133], ["Ge", 0.875, 0.375, 0.3133], ["Ge", 0.625, 0.625, 0.3133], ["Ge", 0.875, 0.875, 0.3133], ["Ge", 0.0, 0.0, 0.2686], ["Ge", 0.25, 0.25, 0.2686], ["Ge", 0.0, 0.5, 0.2686], ["Ge", 0.25, 0.75, 0.2686], ["Ge", 0.5, 0.0, 0.2686], ["Ge", 0.75, 0.25, 0.2686], ["Ge", 0.5, 0.5, 0.2686], ["Ge", 0.75, 0.75, 0.2686], ["Ge", 0.125, 0.375, 0.2238], ["Ge", 0.375, 0.125, 0.2238], ["Ge", 0.125, 0.875, 0.2238], ["Ge", 0.375, 0.625, 0.2238], ["Ge", 0.625, 0.375, 0.2238], ["Ge", 0.875, 0.125, 0.2238], ["Ge", 0.625, 0.875, 0.2238], ["Ge", 0.875, 0.625, 0.2238], ["Ge", 0.0, 0.25, 0.179], ["Ge", 0.25, 0.0, 0.179], ["Ge", 0.0, 0.75, 0.179], ["Ge", 0.25, 0.5, 0.179], ["Ge", 0.5, 0.25, 0.179], ["Ge", 0.75, 0.0, 0.179], ["Ge", 0.5, 0.75, 0.179], ["Ge", 0.75, 0.5, 0.179], ["Ge", 0.125, 0.125, 0.1343], ["Ge", 0.375, 0.375, 0.1343], ["Ge", 0.125, 0.625, 0.1343], ["Ge", 0.375, 0.875, 0.1343], ["Ge", 0.625, 0.125, 0.1343], ["Ge", 0.875, 0.375, 0.1343], ["Ge", 0.625, 0.625, 0.1343], ["Ge", 0.875, 0.875, 0.1343], ["Ge", 0.0062, 0.9923, 0.0908], ["Ge", 0.2463, 0.2568, 0.0904], ["Ge", 0.0066, 0.4964, 0.0858], ["Ge", 0.2568, 0.7414, 0.0861], ["Ge", 0.5064, 0.9953, 0.0885], ["Ge", 0.7535, 0.249, 0.0875], ["Ge", 0.5064, 0.4943, 0.0848], ["Ge", 0.7505, 0.7519, 0.0897], ["Ge", 0.1444, 0.3807, 0.0379], ["Ge", 0.3742, 0.1269, 0.0517], ["Ge", 0.1259, 0.8671, 0.0442], ["Ge", 0.3833, 0.62, 0.036], ["Ge", 0.6327, 0.3633, 0.0367], ["Ge", 0.8931, 0.1252, 0.0478], ["Ge", 0.6356, 0.8755, 0.0413], ["Ge", 0.8727, 0.6265, 0.0453], ["Ge", 0.0436, 0.2149, 0.0013], ["Ge", 0.2485, 0.0094, 0.008], ["Ge", 0.975, 0.7699, 0.9989], ["Ge", 0.294, 0.4763, 0.9807], ["Ge", 0.4772, 0.2377, 0.997], ["Ge", 0.779, 0.0012, 0.0005], ["Ge", 0.5426, 0.7276, 0.9921], ["Ge", 0.7566, 0.5132, 0.9943], ["O", 0.0764, 0.0765, 0.7218], ["Ti", 0.6104, 0.5504, 0.5363], ["O", 0.9694, 0.2405, 0.9547], ["O", 0.1177, 0.6342, 0.6149], ["Zr", 0.2831, 0.5622, 0.8866], ["O", 0.9866, 0.458, 0.4937], ["Zr", 0.9956, 0.5227, 0.9111], ["Zr", 0.841, 0.1786, 0.5964], ["Ti", 0.7971, 0.5715, 0.694], ["O", 0.7133, 0.9037, 0.7096], ["O", 0.7927, 0.3323, 0.6419], ["O", 0.7064, 0.6987, 0.8227], ["O", 0.0559, 0.2766, 0.7931], ["O", 0.9722, 0.9985, 0.5], ["Ti", 0.756, 0.548, 0.8382], ["O", 0.3471, 0.2375, 0.7994], ["Ti", 0.0958, 0.0829, 0.5373], ["O", 0.5056, 0.0868, 0.7376], ["O", 0.0195, 0.8377, 0.8644], ["Ti", 0.6335, 0.3614, 0.6225], ["O", 0.6581, 0.932, 0.7949], ["O", 0.1266, 0.1321, 0.469], ["O", 0.1778, 0.0848, 0.8003], ["O", 0.2058, 0.4107, 0.6467], ["Zr", 0.9821, 0.7494, 0.6225], ["O", 0.249, 0.4188, 0.8327], ["Zr", 0.0739, 0.7128, 0.8172], ["Zr", 0.7049, 0.0616, 0.7468], ["Zr", 0.509, 0.521, 0.721], ["O", 0.423, 0.671, 0.7124], ["O", 0.4244, 0.4042, 0.6918], ["Zr", 0.1336, 0.9943, 0.8602], ["Ti", 0.358, 0.9223, 0.5249], ["O", 0.5686, 0.472, 0.5868], ["Zr", 0.4524, 0.9743, 0.9239], ["Ti", 0.5398, 0.627, 0.6199], ["O", 0.3364, 0.7257, 0.8774], ["O", 0.5418, 0.8078, 0.9423], ["O", 0.7855, 0.8422, 0.8979], ["O", 0.1376, 0.6302, 0.4683], ["O", 0.1562, 0.1836, 0.8738], ["O", 0.7808, 0.4008, 0.7246], ["O", 0.9756, 0.0758, 0.8393], ["Ti", 0.2285, 0.5046, 0.7791], ["O", 0.6831, 0.1903, 0.7018], ["O", 0.5081, 0.3068, 0.8781], ["Zr", 0.964, 0.2026, 0.8939], ["O", 0.5014, 0.1333, 0.9558], ["O", 0.1695, 0.2174, 0.5493], ["O", 0.6468, 0.3345, 0.9441], ["O", 0.9242, 0.3003, 0.5641], ["O", 0.7746, 0.8277, 0.5001], ["Ti", 0.2413, 0.533, 0.6122], ["Ti", 0.0367, 0.0466, 0.6673], ["O", 0.5874, 0.7608, 0.6456], ["O", 0.4308, 0.7735, 0.7954], ["O", 0.5758, 0.0762, 0.8846], ["O", 0.2164, 0.6721, 0.7716], ["O", 0.9995, 0.3722, 0.8832], ["Ti", 0.363, 0.8447, 0.8418], ["O", 0.3842, 0.6092, 0.6234], ["O", 0.8057, 0.8726, 0.6131], ["O", 0.4744, 0.9636, 0.5596], ["Ti", 0.6632, 0.1883, 0.919], ["O", 0.3061, 0.9104, 0.734], ["O", 0.7371, 0.0579, 0.563], ["O", 0.9298, 0.7523, 0.7852], ["O", 0.6786, 0.2616, 0.5796], ["O", 0.0664, 0.5359, 0.7958], ["O", 0.0051, 0.733, 0.9448], ["Zr", 0.4565, 0.3732, 0.8203], ["O", 0.8662, 0.5029, 0.9553], ["O", 0.3107, 0.9704, 0.8853], ["O", 0.1564, 0.1157, 0.9831], ["O", 0.4391, 0.5118, 0.861], ["O", 0.2034, 0.8562, 0.8218], ["O", 0.4057, 0.9924, 0.4771], ["Ti", 0.8671, 0.3914, 0.5227], ["O", 0.6561, 0.5697, 0.8881], ["O", 0.8874, 0.124, 0.6587], ["O", 0.8394, 0.2062, 0.7585], ["O", 0.7152, 0.6582, 0.7328], ["Ti", 0.1922, 0.2514, 0.8239], ["O", 0.7885, 0.2098, 0.8855], ["O", 0.4261, 0.2128, 0.5609], ["Zr", 0.772, 0.802, 0.7684], ["O", 0.502, 0.4743, 0.5004], ["O", 0.6378, 0.6074, 0.9732], ["O", 0.6188, 0.1278, 0.4649], ["Ti", 0.3426, 0.7615, 0.7492], ["O", 0.1178, 0.6169, 0.8709], ["Zr", 0.6455, 0.7534, 0.8858], ["Zr", 0.1728, 0.2865, 0.6861], ["Ti", 0.9416, 0.8666, 0.9132], ["Ti", 0.7146, 0.3284, 0.7797], ["O", 0.3957, 0.3511, 0.9695], ["Ti", 0.306, 0.3025, 0.5428], ["Zr", 0.3318, 0.0683, 0.7588], ["O", 0.7932, 0.2922, 0.4869], ["O", 0.8623, 0.9776, 0.763], ["Zr", 0.561, 0.1081, 0.5835], ["O", 0.5647, 0.3502, 0.7523], ["O", 0.2133, 0.9796, 0.541], ["O", 0.3967, 0.5014, 0.7746], ["O", 0.3082, 0.3064, 0.4842], ["O", 0.344, 0.9418, 0.9718], ["O", 0.7337, 0.0812, 0.9564], ["O", 0.0166, 0.0095, 0.9146], ["Ti", 0.8337, 0.2663, 0.6929], ["O", 0.5311, 0.2479, 0.6391], ["O", 0.7649, 0.508, 0.5362], ["Zr", 0.8534, 0.9147, 0.5496], ["O", 0.3189, 0.7753, 0.5009], ["O", 0.5759, 0.6805, 0.565], ["O", 0.9703, 0.7939, 0.5633], ["O", 0.9413, 0.5585, 0.7172], ["O", 0.9931, 0.309, 0.7028], ["O", 0.1334, 0.1545, 0.6453], ["O", 0.6329, 0.6349, 0.4718], ["O", 0.0426, 0.8908, 0.6534], ["Zr", 0.9752, 0.4272, 0.7566], ["Zr", 0.5347, 0.4477, 0.9143], ["O", 0.6288, 0.5149, 0.6642], ["O", 0.6384, 0.4224, 0.8204], ["O", 0.1736, 0.4142, 0.7382], ["O", 0.1798, 0.4968, 0.94], ["O", 0.4212, 0.0098, 0.8125], ["O", 0.2745, 0.4488, 0.5647], ["O", 0.6025, 0.016, 0.6354], ["O", 0.3164, 0.1941, 0.7106], ["O", 0.8476, 0.656, 0.6499], ["Ti", 0.6831, 0.8864, 0.6512], ["Zr", 0.9863, 0.1042, 0.7772], ["O", 0.645, 0.1673, 0.8007], ["Zr", 0.497, 0.2391, 0.7031], ["O", 0.8796, 0.8901, 0.9787], ["O", 0.8383, 0.4341, 0.8006], ["O", 0.526, 0.873, 0.8659], ["Ti", 0.5711, 0.0338, 0.8283], ["O", 0.8847, 0.5894, 0.8665], ["O", 0.3946, 0.5484, 0.9393], ["O", 0.9727, 0.0577, 0.576]]}, "structure_after_r2scan": {"lattice_angstrom": [[11.361, 0.0, 0.0], [0.0, 11.361, 0.0], [0.0, 0.0, 31.728]], "sites_fractional": [["Ge", 0.0105, 0.0215, 0.4466], ["Ge", 0.2235, 0.2317, 0.4446], ["Ge", 0.0252, 0.5282, 0.448], ["Ge", 0.2388, 0.7316, 0.4521], ["Ge", 0.5058, 0.0337, 0.4403], ["Ge", 0.7186, 0.2268, 0.4437], ["Ge", 0.5204, 0.5232, 0.4475], ["Ge", 0.7245, 0.747, 0.4539], ["Ge", 0.1182, 0.3787, 0.403], ["Ge", 0.367, 0.1359, 0.3975], ["Ge", 0.1285, 0.8754, 0.4072], ["Ge", 0.3727, 0.6263, 0.4046], ["Ge", 0.6236, 0.3802, 0.4025], ["Ge", 0.8685, 0.1246, 0.4019], ["Ge", 0.6172, 0.876, 0.4049], ["Ge", 0.872, 0.636, 0.4087], ["Ge", 0.9964, 0.251, 0.3579], ["Ge", 0.2481, 0.9971, 0.3578], ["Ge", 0.9996, 0.7532, 0.3604], ["Ge", 0.2511, 0.4977, 0.3587], ["Ge", 0.4999, 0.2575, 0.3564], ["Ge", 0.7472, 0.9948, 0.3583], ["Ge", 0.4976, 0.7499, 0.3586], ["Ge", 0.7554, 0.5047, 0.3598], ["Ge", 0.125, 0.125, 0.3133], ["Ge", 0.375, 0.375, 0.3133], ["Ge", 0.125, 0.625, 0.3133], ["Ge", 0.375, 0.875, 0.3133], ["Ge", 0.625, 0.125, 0.3133], ["Ge", 0.875, 0.375, 0.3133], ["Ge", 0.625, 0.625, 0.3133], ["Ge", 0.875, 0.875, 0.3133], ["Ge", 0.0, 0.0, 0.2686], ["Ge", 0.25, 0.25, 0.2686], ["Ge", 0.0, 0.5, 0.2686], ["Ge", 0.25, 0.75, 0.2686], ["Ge", 0.5, 0.0, 0.2686], ["Ge", 0.75, 0.25, 0.2686], ["Ge", 0.5, 0.5, 0.2686], ["Ge", 0.75, 0.75, 0.2686], ["Ge", 0.125, 0.375, 0.2238], ["Ge", 0.375, 0.125, 0.2238], ["Ge", 0.125, 0.875, 0.2238], ["Ge", 0.375, 0.625, 0.2238], ["Ge", 0.625, 0.375, 0.2238], ["Ge", 0.875, 0.125, 0.2238], ["Ge", 0.625, 0.875, 0.2238], ["Ge", 0.875, 0.625, 0.2238], ["Ge", 0.0, 0.25, 0.179], ["Ge", 0.25, 0.0, 0.179], ["Ge", 0.0, 0.75, 0.179], ["Ge", 0.25, 0.5, 0.179], ["Ge", 0.5, 0.25, 0.179], ["Ge", 0.75, 0.0, 0.179], ["Ge", 0.5, 0.75, 0.179], ["Ge", 0.75, 0.5, 0.179], ["Ge", 0.125, 0.125, 0.1343], ["Ge", 0.375, 0.375, 0.1343], ["Ge", 0.125, 0.625, 0.1343], ["Ge", 0.375, 0.875, 0.1343], ["Ge", 0.625, 0.125, 0.1343], ["Ge", 0.875, 0.375, 0.1343], ["Ge", 0.625, 0.625, 0.1343], ["Ge", 0.875, 0.875, 0.1343], ["Ge", 0.0048, 0.9921, 0.092], ["Ge", 0.2458, 0.2566, 0.0908], ["Ge", 0.0066, 0.4956, 0.087], ["Ge", 0.2561, 0.7409, 0.087], ["Ge", 0.5036, 0.9968, 0.0901], ["Ge", 0.751, 0.2508, 0.088], ["Ge", 0.504, 0.4946, 0.0851], ["Ge", 0.7494, 0.7518, 0.0906], ["Ge", 0.1373, 0.3754, 0.0381], ["Ge", 0.3709, 0.1247, 0.0522], ["Ge", 0.1219, 0.8644, 0.0456], ["Ge", 0.378, 0.6169, 0.0363], ["Ge", 0.6265, 0.363, 0.0364], ["Ge", 0.8875, 0.1226, 0.0495], ["Ge", 0.6292, 0.8753, 0.0436], ["Ge", 0.8702, 0.6225, 0.0472], ["Ge", 0.0344, 0.2103, 0.0031], ["Ge", 0.2401, 0.0088, 0.0102], ["Ge", 0.9708, 0.7644, 0.0018], ["Ge", 0.2831, 0.4705, 0.9832], ["Ge", 0.4729, 0.2337, 0.9977], ["Ge", 0.7756, 0.9927, 0.0049], ["Ge", 0.5362, 0.7294, 0.996], ["Ge", 0.7477, 0.5173, 0.9967], ["O", 0.043, 0.0487, 0.7241], ["Ti", 0.5952, 0.5461, 0.5352], ["O", 0.9556, 0.2303, 0.9569], ["O", 0.102, 0.635, 0.6134], ["Zr", 0.2682, 0.5701, 0.8917], ["O", 0.9793, 0.4555, 0.4939], ["Zr", 0.9797, 0.5095, 0.9124], ["Zr", 0.8231, 0.1748, 0.5953], ["Ti", 0.787, 0.5603, 0.6973], ["O", 0.6928, 0.8972, 0.7095], ["O", 0.7696, 0.3224, 0.6428], ["O", 0.6871, 0.6885, 0.8263], ["O", 0.0302, 0.2616, 0.7952], ["O", 0.9589, 0.9931, 0.4984], ["Ti", 0.7288, 0.5343, 0.8403], ["O", 0.3223, 0.2227, 0.7975], ["Ti", 0.0805, 0.0774, 0.536], ["O", 0.4854, 0.0698, 0.7387], ["O", 0.0014, 0.8243, 0.8674], ["Ti", 0.6134, 0.3493, 0.6233], ["O", 0.6322, 0.925, 0.7963], ["O", 0.1171, 0.128, 0.4691], ["O", 0.1547, 0.0676, 0.801], ["O", 0.1629, 0.4098, 0.6445], ["Zr", 0.9594, 0.742, 0.6223], ["O", 0.2231, 0.3991, 0.8314], ["Zr", 0.051, 0.6997, 0.8196], ["Zr", 0.6799, 0.0502, 0.7462], ["Zr", 0.4491, 0.4959, 0.7128], ["O", 0.3928, 0.6606, 0.714], ["O", 0.3556, 0.3675, 0.6912], ["Zr", 0.1162, 0.9808, 0.8621], ["Ti", 0.3442, 0.9199, 0.5235], ["O", 0.5606, 0.4639, 0.5861], ["Zr", 0.4371, 0.9673, 0.9259], ["Ti", 0.5182, 0.6108, 0.6197], ["O", 0.325, 0.7305, 0.8865], ["O", 0.5266, 0.8057, 0.9458], ["O", 0.7687, 0.8233, 0.9028], ["O", 0.1314, 0.6277, 0.4682], ["O", 0.1384, 0.1697, 0.8746], ["O", 0.7638, 0.3925, 0.7246], ["O", 0.9572, 0.0606, 0.8414], ["Ti", 0.1946, 0.4904, 0.7817], ["O", 0.6597, 0.1816, 0.7028], ["O", 0.4579, 0.2949, 0.8756], ["Zr", 0.9522, 0.1886, 0.8964], ["O", 0.4957, 0.1215, 0.9588], ["O", 0.1491, 0.213, 0.5501], ["O", 0.6241, 0.3174, 0.9405], ["O", 0.9038, 0.303, 0.5658], ["O", 0.7598, 0.8233, 0.5], ["Ti", 0.218, 0.5256, 0.6117], ["Ti", 0.0166, 0.0384, 0.6684], ["O", 0.5732, 0.7399, 0.6468], ["O", 0.4087, 0.755, 0.8003], ["O", 0.5638, 0.0696, 0.8862], ["O", 0.1881, 0.6593, 0.7753], ["O", 0.9871, 0.3589, 0.8857], ["Ti", 0.3477, 0.838, 0.8451], ["O", 0.3653, 0.5828, 0.631], ["O", 0.786, 0.861, 0.6142], ["O", 0.4578, 0.9507, 0.5605], ["Ti", 0.6575, 0.1672, 0.9222], ["O", 0.283, 0.8907, 0.738], ["O", 0.7194, 0.0473, 0.5648], ["O", 0.9101, 0.7459, 0.7884], ["O", 0.6566, 0.2484, 0.5802], ["O", 0.0356, 0.5206, 0.7986], ["O", 0.9948, 0.7254, 0.9476], ["Zr", 0.422, 0.3656, 0.8186], ["O", 0.8536, 0.4939, 0.9573], ["O", 0.2942, 0.9668, 0.8871], ["O", 0.1487, 0.1144, 0.985], ["O", 0.4066, 0.5058, 0.8609], ["O", 0.1878, 0.841, 0.8261], ["O", 0.3984, 0.9997, 0.4788], ["Ti", 0.8565, 0.3929, 0.5223], ["O", 0.6279, 0.5532, 0.8892], ["O", 0.8671, 0.1167, 0.6577], ["O", 0.8171, 0.1957, 0.7577], ["O", 0.7124, 0.6573, 0.7336], ["Ti", 0.1702, 0.2362, 0.824], ["O", 0.7781, 0.1937, 0.8871], ["O", 0.405, 0.2011, 0.5633], ["Zr", 0.7519, 0.7938, 0.772], ["O", 0.4919, 0.4702, 0.4987], ["O", 0.6422, 0.6236, 0.9754], ["O", 0.6135, 0.1257, 0.4649], ["Ti", 0.3188, 0.7435, 0.7541], ["O", 0.1005, 0.6053, 0.8729], ["Zr", 0.6253, 0.74, 0.8907], ["Zr", 0.1657, 0.2864, 0.6867], ["Ti", 0.9257, 0.8546, 0.9163], ["Ti", 0.6827, 0.3209, 0.7774], ["O", 0.3863, 0.3436, 0.9701], ["Ti", 0.2884, 0.2932, 0.5439], ["Zr", 0.3078, 0.0504, 0.7608], ["O", 0.785, 0.2879, 0.4883], ["O", 0.8338, 0.9674, 0.767], ["Zr", 0.5416, 0.0948, 0.5845], ["O", 0.5326, 0.3442, 0.7461], ["O", 0.1976, 0.9745, 0.5402], ["O", 0.3615, 0.4892, 0.7723], ["O", 0.2981, 0.2973, 0.4862], ["O", 0.33, 0.9361, 0.9736], ["O", 0.7299, 0.0664, 0.9594], ["O", 0.0024, 0.9976, 0.9172], ["Ti", 0.8167, 0.2515, 0.6931], ["O", 0.508, 0.2371, 0.64], ["O", 0.7519, 0.5087, 0.5349], ["Zr", 0.8384, 0.9106, 0.5482], ["O", 0.3125, 0.7746, 0.4985], ["O", 0.5444, 0.67, 0.565], ["O", 0.9499, 0.7872, 0.5632], ["O", 0.9282, 0.548, 0.7209], ["O", 0.9736, 0.2933, 0.7041], ["O", 0.1172, 0.1483, 0.6498], ["O", 0.6222, 0.6327, 0.4712], ["O", 0.0203, 0.8848, 0.6521], ["Zr", 0.9478, 0.4081, 0.7585], ["Zr", 0.5038, 0.4242, 0.9128], ["O", 0.5841, 0.4918, 0.6658], ["O", 0.604, 0.4117, 0.8181], ["O", 0.1437, 0.4001, 0.7399], ["O", 0.1658, 0.4949, 0.9433], ["O", 0.4017, 0.9978, 0.8149], ["O", 0.2619, 0.4414, 0.5652], ["O", 0.5789, 0.0014, 0.6366], ["O", 0.2915, 0.1634, 0.7112], ["O", 0.8328, 0.6359, 0.6502], ["Ti", 0.6626, 0.8725, 0.6515], ["Zr", 0.9611, 0.0903, 0.7792], ["O", 0.6199, 0.1644, 0.7999], ["Zr", 0.4694, 0.2166, 0.7026], ["O", 0.8734, 0.8819, 0.9829], ["O", 0.8068, 0.4176, 0.8018], ["O", 0.5117, 0.8655, 0.8691], ["Ti", 0.5517, 0.0286, 0.8294], ["O", 0.8602, 0.5687, 0.8684], ["O", 0.3836, 0.5414, 0.942], ["O", 0.9543, 0.0545, 0.5742]]}, "definitions": "The barrier for holes is the channel's valence edge less the insulator's, and that for electrons is the insulator's conduction edge less the channel's. By our own rule, the glass's valence edge passes over one filled level for every 20 anions, which in oxides usually puts it 0.2 to 0.7 eV under the highest, and with nitrogen can put it further. Its conduction edge passes over up to as many empty levels that are spread over fewer than ten atoms.", "run_times": ["r²SCAN and HSE06 on the channel's crystal in our DFT code (8 atoms): 44 s on 16 vCPUs (Intel Xeon).", "melt, quench and vibrations of the glass with PET-MAD, 6 runs (102 atoms): 2,194 to 2,391 s each on 4 vCPUs (AMD EPYC).", "r²SCAN relaxation of the glass in our DFT code, 6 runs (102 atoms): 197 to 499 s each on 16 vCPUs (AMD EPYC, Intel Xeon).", "levels of the glass in our DFT code, once with HSE06 and twice with dielectric-dependent PBE0, 6 runs (102 atoms): 235 to 351 s each on 16 vCPUs (AMD EPYC, Intel Xeon).", "melt and quench of the insulator on the channel with PET-MAD, 10 runs (230 atoms): 621 to 3,960 s each on 16 vCPUs (AMD EPYC, Intel Xeon).", "r²SCAN relaxation of the stack in our DFT code, 10 runs (230 atoms): 264 to 500 s each on 16 vCPUs (AMD EPYC, Intel Xeon)."]}